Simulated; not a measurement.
{"material": "MoIr on InP(110)", "family": "metallic compounds on III–V and II–VI semiconductors", "design": {"semiconductor": "InP", "face": "(110)", "contact": "MoIr"}, "name": "MoIr on InP(110)", "semiconductor": "InP", "semiconductor_face": "(110)", "contact": "MoIr", "contact_structure": "relaxed from COD 1523679", "contact_space_group": "Pmma", "spin": "none, so any magnetic order is left out", "terminating_element": null, "segregated_element": null, "method": "Periodic cells of alternating semiconductor and contact, each with two interfaces and its own orientation of the contact, which takes the strain. The learned potential PET-MAD chose each cell's endings and arrangement. Our DFT code then relaxed all but the semiconductor's middle in r²SCAN (PAW, 480 eV). A barrier joins r²SCAN's Fermi level to the bulk's HSE06 band edges through the electrostatic potential in that middle, with spin–orbit coupling in the valence edge. It and the interface energy are means of the cell's two interfaces. The interface energy is against the bulk semiconductor and the strained contact, whose strain energy is the learned potential's, at the chemical potentials given, which are in the middle of any range that is left free, and against the pure element for any added atoms. That with no reservoir has each cell at the potentials that favour it least, of those that the two crystals allow. A relaxation has settled once its forces are under 0.12 eV/Å and the next step promises under 0.03 eV, or once they are under 0.35 eV/Å and two steps have gained under 0.03 eV.", "check_against_measurements": {"summary": "This method failed its comparison with measurements on such contacts. Against 47 published barriers of cleanly laid contacts on III–V crystals, nearly all pure metals and two on an antimony-covered face, it was 0.30 eV off (root mean square), and 0.19 eV too low on average. The difference between two contacts on one crystal was 0.22 eV off, which is worse than the 0.17 eV of predicting none, though the difference between two semiconductors under one metal did beat that. These compounds, the ordered alloys and interface energies are unchecked. So these values are this method's, and aren't known to be a real contact's.", "properties": {}}, "notes": ["every interface is clean and at 0 K; the search lets the outer 3 to 4 Å of each crystal mix, which for a reactive metal can take up most or all of the contact, as that may be only 11 Å thick", "the search is short and can miss the lowest arrangement, and the barriers have no image lowering or band bending", "the k-mesh is shifted to leave out the zone's centre, so states at a band's very edge aren't sampled; a negative barrier means that the Fermi level lies in the band, and its size is rough", "VASP supplied the band edges' small steps from the k-mesh to the true extrema, and the spin–orbit shift"], "caution": "Some of these results are doubtful; see the notes after them.", "electron_barrier_eV": 0.24, "hole_barrier_eV": 1.1, "hse06_band_gap_eV": 1.34, "interface_energy_J_per_m2": 0.94, "interface_energy_with_no_reservoir_J_per_m2": 1.18, "values_are": "means over the cells", "cells_without_a_result": 0, "barrier_standard_error_eV": 0.07, "barrier_standard_error_is": "from the 0.14 eV by which such a contact's cells usually scatter", "chemical_potentials_against_the_elements_eV": {"In": -0.38, "P": -0.38, "Mo": -0.34, "Ir": -0.34}, "cells": [{"contact_face": "(011)", "contact_strains_percent": [6.3, -5.8], "area_angstrom2": 49.3, "formula": "In24Ir24Mo20P24", "electron_barrier_eV": 0.25, "hole_barrier_eV": 1.08, "interface_energy_J_per_m2": 0.49, "k_mesh": [4, 4, 1], "largest_force_eV_per_angstrom": 0.089, "relaxation_settled": true, "thickest_mixed_layer_angstrom": 0.0, "contact_atoms": 44, "contact_atoms_over_3.6_angstrom_from_the_semiconductors": 24, "structure_from_the_learned_potential": {"lattice_angstrom": [[4.174, 5.904, 0.0], [-4.174, 5.904, 0.0], [-0.024, -3.362, 38.125]], "species": ["Mo", "Mo", "Ir", "Ir", "Ir", "Ir", "Mo", "Mo", "Mo", "Mo", "Ir", "Ir", "Ir", "Ir", "In", "In", "P", "P", "P", "P", "In", "In", "In", "In", "P", "P", "In", "In", "P", "P", "In", "In", "P", "P", "In", "In", "P", "P", "In", "In", "P", "P", "In", "In", "P", "P", "In", "In", "P", "P", "P", "P", "In", "In", "In", "In", "P", "P", "P", "P", "In", "In", "Ir", "Ir", "Ir", "Ir", "Mo", "Mo", "Mo", "Mo", "Ir", "Ir", "Ir", "Ir", "Mo", "Mo", "Mo", "Mo", "Ir", "Ir", "Ir", "Ir", "Mo", "Mo", "Mo", "Mo", "Ir", "Ir", "Ir", "Ir", "Mo", "Mo"], "cartesian_positions_angstrom": [[-2.078, 5.056, -15.933], [2.096, 5.057, -15.933], [-2.078, 8.149, -15.817], [2.096, 8.149, -15.817], [0.009, 0.629, -15.151], [0.009, 6.532, -15.151], [0.008, 3.68, -15.035], [0.008, 9.584, -15.035], [2.099, 6.266, -13.613], [-2.076, 6.266, -13.613], [-2.079, 3.71, -13.356], [2.095, 3.71, -13.356], [0.011, 7.801, -12.769], [0.011, 1.898, -12.769], [0.007, 4.935, -11.982], [0.007, 10.839, -11.982], [-2.077, 7.978, -11.717], [2.098, 7.978, -11.717], [0.009, 4.45, -9.42], [0.01, 10.355, -9.42], [-2.08, 2.994, -9.276], [2.096, 2.994, -9.277], [0.004, 11.798, -7.322], [0.005, 5.894, -7.323], [2.093, 7.35, -7.283], [-2.081, 7.35, -7.284], [-2.087, 8.855, -5.218], [-2.087, 2.952, -5.218], [0.0, 10.331, -5.218], [0.0, 4.428, -5.218], [-4.174, 5.904, -3.131], [0.0, 5.904, -3.131], [-2.087, 7.38, -3.131], [2.087, 7.38, -3.131], [-2.087, 8.855, -1.044], [-2.087, 2.952, -1.044], [0.0, 10.331, -1.044], [0.0, 4.428, -1.044], [-4.174, 5.904, 1.044], [0.0, 5.904, 1.044], [-2.087, 7.38, 1.044], [2.087, 7.38, 1.044], [-2.087, 8.855, 3.131], [-2.087, 2.952, 3.131], [0.0, 10.331, 3.131], [0.0, 4.428, 3.131], [-4.174, 5.904, 5.218], [0.0, 5.904, 5.218], [-2.087, 7.38, 5.218], [2.087, 7.38, 5.218], [-0.006, 4.402, 7.289], [-0.007, 10.304, 7.289], [-2.096, 8.848, 7.316], [2.08, 8.849, 7.315], [-0.006, 5.935, 9.302], [-0.006, 0.031, 9.302], [-2.093, 7.4, 9.408], [2.082, 7.4, 9.408], [-0.014, 10.817, 11.698], [-0.014, 4.913, 11.699], [2.075, 7.94, 11.951], [-2.099, 7.94, 11.951], [2.075, 5.008, 12.758], [-2.099, 5.008, 12.758], [-0.012, 9.113, 13.301], [-0.012, 3.209, 13.301], [-0.012, 0.657, 13.589], [-0.012, 6.561, 13.589], [-2.1, 3.252, 14.995], [2.074, 3.252, 14.995], [-2.101, 6.313, 15.118], [2.074, 6.313, 15.118], [-0.013, 4.69, 15.776], [-0.013, 10.594, 15.776], [-0.016, 7.792, 15.9], [-0.016, 1.889, 15.9], [-2.1, 4.708, 17.374], [2.074, 4.708, 17.374], [-2.102, 7.787, 17.489], [2.073, 7.787, 17.489], [-0.014, 0.247, 18.213], [-0.014, 6.151, 18.213], [-0.015, 3.32, 18.254], [-0.015, 9.223, 18.254], [-2.101, 6.155, 19.825], [2.073, 6.156, 19.825], [2.072, 3.332, 19.875], [-2.102, 3.332, 19.875], [-0.015, 1.691, 20.603], [-0.015, 7.595, 20.603], [-0.015, 4.766, 20.706], [-0.015, 10.67, 20.706]]}, "structure_relaxed_in_r2scan": {"lattice_angstrom": [[4.174, 5.904, 0.0], [-4.174, 5.904, 0.0], [-0.015, -3.311, 38.08]], "species": ["Mo", "Mo", "Ir", "Ir", "Ir", "Ir", "Mo", "Mo", "Mo", "Mo", "Ir", "Ir", "Ir", "Ir", "In", "In", "P", "P", "P", "P", "In", "In", "In", "In", "P", "P", "In", "In", "P", "P", "In", "In", "P", "P", "In", "In", "P", "P", "In", "In", "P", "P", "In", "In", "P", "P", "In", "In", "P", "P", "P", "P", "In", "In", "In", "In", "P", "P", "P", "P", "In", "In", "Ir", "Ir", "Ir", "Ir", "Mo", "Mo", "Mo", "Mo", "Ir", "Ir", "Ir", "Ir", "Mo", "Mo", "Mo", "Mo", "Ir", "Ir", "Ir", "Ir", "Mo", "Mo", "Mo", "Mo", "Ir", "Ir", "Ir", "Ir", "Mo", "Mo"], "cartesian_positions_angstrom": [[-2.08, 5.058, -15.891], [2.094, 5.058, -15.891], [-2.08, 8.119, -15.845], [2.095, 8.119, -15.845], [0.007, 0.598, -15.142], [0.007, 6.502, -15.142], [0.007, 3.63, -15.048], [0.007, 9.534, -15.048], [2.094, 6.292, -13.587], [-2.08, 6.292, -13.587], [-2.08, 3.729, -13.402], [2.095, 3.729, -13.402], [0.007, 7.829, -12.76], [0.007, 1.925, -12.76], [0.007, 4.941, -11.977], [0.007, 10.845, -11.977], [-2.08, 7.978, -11.698], [2.094, 7.978, -11.698], [0.006, 4.447, -9.418], [0.006, 10.35, -9.418], [-2.082, 2.992, -9.267], [2.093, 2.992, -9.267], [0.003, 11.795, -7.325], [0.003, 5.892, -7.325], [2.09, 7.35, -7.271], [-2.084, 7.35, -7.272], [-2.087, 8.855, -5.218], [-2.087, 2.952, -5.218], [0.0, 10.331, -5.218], [0.0, 4.428, -5.218], [-4.174, 5.904, -3.131], [0.0, 5.904, -3.131], [-2.087, 7.38, -3.131], [2.087, 7.38, -3.131], [-2.087, 8.855, -1.044], [-2.087, 2.952, -1.044], [0.0, 10.331, -1.044], [0.0, 4.428, -1.044], [-4.174, 5.904, 1.044], [0.0, 5.904, 1.044], [-2.087, 7.38, 1.044], [2.087, 7.38, 1.044], [-2.087, 8.855, 3.131], [-2.087, 2.952, 3.131], [0.0, 10.331, 3.131], [0.0, 4.428, 3.131], [-4.174, 5.904, 5.218], [0.0, 5.904, 5.218], [-2.087, 7.38, 5.218], [2.087, 7.38, 5.218], [-0.003, 4.395, 7.275], [-0.003, 10.298, 7.275], [-2.09, 8.837, 7.325], [2.084, 8.837, 7.325], [-0.005, 5.921, 9.286], [-0.005, 0.018, 9.286], [-2.092, 7.388, 9.418], [2.083, 7.388, 9.418], [-0.007, 10.8, 11.684], [-0.007, 4.896, 11.684], [2.08, 7.98, 11.945], [-2.094, 7.98, 11.945], [2.08, 4.973, 12.756], [-2.094, 4.973, 12.756], [-0.007, 9.091, 13.372], [-0.007, 3.188, 13.372], [-0.007, 0.631, 13.56], [-0.007, 6.535, 13.56], [-2.095, 3.292, 15.03], [2.08, 3.292, 15.031], [-2.095, 6.329, 15.11], [2.08, 6.329, 15.11], [-0.008, 4.709, 15.812], [-0.008, 10.613, 15.812], [-0.008, 7.769, 15.865], [-0.008, 1.865, 15.865], [-2.095, 4.72, 17.414], [2.08, 4.72, 17.414], [-2.095, 7.822, 17.444], [2.08, 7.822, 17.444], [-0.008, 0.263, 18.205], [-0.008, 6.167, 18.205], [-0.008, 3.302, 18.217], [-0.008, 9.206, 18.217], [-2.095, 6.218, 19.836], [2.079, 6.218, 19.836], [2.08, 3.348, 19.846], [-2.095, 3.348, 19.846], [-0.008, 1.695, 20.609], [-0.008, 7.599, 20.609], [-0.008, 4.796, 20.637], [-0.008, 10.699, 20.637]]}}, {"contact_face": "(011)", "contact_strains_percent": [3.5, -3.2], "area_angstrom2": 98.6, "formula": "In52Ir49Mo42P52", "electron_barrier_eV": 0.43, "hole_barrier_eV": 0.91, "interface_energy_J_per_m2": 1.16, "rough_electron_barriers_at_the_semiconductors_upper_and_lower_faces_from_the_field_in_its_middle_eV": [0.27, 0.59], "k_mesh": [4, 2, 1], "largest_force_eV_per_angstrom": 0.087, "relaxation_settled": true, "thickest_mixed_layer_angstrom": 0.9, "contact_atoms": 91, "contact_atoms_over_3.6_angstrom_from_the_semiconductors": 52, "structure_from_the_learned_potential": {"lattice_angstrom": [[4.174, 5.904, 0.0], [-12.523, 5.904, 0.0], [1.27, -1.088, 40.67]], "species": ["Mo", "Mo", "Mo", "Mo", "Ir", "Ir", "Ir", "Ir", "Ir", "Mo", "Ir", "Ir", "Ir", "Mo", "Mo", "Mo", "Ir", "Mo", "Mo", "Ir", "Mo", "Ir", "Mo", "Ir", "P", "P", "Ir", "Ir", "Ir", "Ir", "Ir", "In", "In", "P", "P", "In", "In", "In", "In", "P", "P", "In", "In", "P", "P", "P", "P", "P", "In", "In", "In", "P", "In", "In", "In", "P", "In", "P", "In", "P", "P", "In", "In", "In", "In", "P", "P", "P", "P", "In", "In", "In", "In", "P", "P", "P", "P", "In", "In", "In", "In", "P", "P", "P", "P", "In", "In", "In", "In", "P", "P", "P", "P", "In", "In", "In", "In", "P", "P", "P", "P", "In", "In", "In", "In", "P", "P", "P", "P", "In", "P", "In", "In", "P", "P", "P", "In", "P", "P", "In", "In", "In", "In", "P", "P", "In", "In", "P", "P", "P", "P", "In", "In", "Ir", "Ir", "Ir", "Mo", "Ir", "Mo", "Ir", "Ir", "Mo", "Ir", "Mo", "Mo", "Ir", "Mo", "Mo", "Ir", "Mo", "Mo", "Ir", "Mo", "Ir", "Ir", "Ir", "Ir", "Ir", "Ir", "Mo", "Mo", "Mo", "Mo", "Mo", "Mo", "Mo", "Mo", "Ir", "Ir", "Ir", "Ir", "Mo", "Mo", "Mo", "Mo", "Ir", "Ir", "Ir", "Ir", "Mo", "Mo", "Mo", "Mo", "Ir", "Ir", "Ir", "Ir", "Mo", "Mo", "Mo", "Mo", "Ir", "Ir", "Ir", "Ir"], "cartesian_positions_angstrom": [[-6.127, 5.266, -18.171], [-7.186, 9.765, -18.147], [-0.893, 6.867, -18.066], [0.159, 2.407, -17.99], [-3.461, 6.038, -18.023], [-9.756, 8.968, -18.022], [-8.743, 4.504, -17.995], [-2.39, 1.593, -17.975], [-4.303, 3.503, -17.304], [-7.93, 6.902, -17.224], [-10.564, 6.399, -17.218], [0.883, 4.988, -17.215], [-5.406, 7.889, -17.219], [-2.733, 8.567, -17.171], [3.559, 5.51, -17.087], [-1.646, 4.117, -17.049], [-8.254, 8.996, -15.814], [-5.026, 5.633, -15.809], [0.186, 7.291, -15.756], [-2.199, 6.44, -15.584], [-6.021, 10.093, -15.639], [-1.123, 1.937, -15.569], [1.547, 2.926, -15.635], [-7.322, 4.84, -15.538], [-11.603, 6.598, -15.097], [1.668, 5.606, -15.002], [-3.192, 3.872, -14.891], [-9.277, 6.636, -14.821], [-4.199, 8.212, -14.829], [-0.358, 4.579, -14.621], [3.663, 5.126, -14.211], [-6.714, 7.438, -14.12], [-5.741, 2.941, -14.022], [-3.654, 5.921, -13.856], [-8.714, 4.477, -13.71], [-9.609, 8.763, -13.039], [-1.616, 2.845, -13.005], [-0.15, 5.782, -12.034], [-8.43, 11.672, -11.652], [-1.91, 7.692, -11.578], [-6.393, 7.279, -11.515], [-8.416, 5.704, -11.331], [-4.047, 6.277, -11.328], [-10.463, 7.249, -11.242], [-2.188, 1.28, -11.212], [-0.024, 4.488, -9.582], [-8.364, 10.333, -9.429], [-4.068, 4.559, -9.417], [-6.36, 8.785, -9.403], [-6.106, 3.023, -9.382], [-2.055, 2.971, -9.308], [-8.36, 4.246, -9.292], [2.032, 2.999, -9.311], [0.005, 5.859, -7.383], [-8.35, 11.796, -7.324], [-2.029, 7.407, -7.316], [-8.376, 5.876, -7.309], [-6.283, 7.341, -7.297], [-4.136, 5.954, -7.282], [-10.444, 7.372, -7.272], [-2.092, 1.454, -7.265], [-6.262, 8.855, -5.218], [-6.262, 2.952, -5.218], [-10.436, 8.855, -5.218], [-2.087, 2.952, -5.218], [-8.349, 4.428, -5.218], [-4.174, 4.428, -5.218], [-8.349, 10.331, -5.218], [0.0, 4.428, -5.218], [-8.349, 5.904, -3.131], [-4.174, 5.904, -3.131], [-12.524, 5.904, -3.131], [0.0, 5.904, -3.131], [-6.262, 7.38, -3.131], [-2.087, 7.38, -3.131], [-10.436, 7.38, -3.131], [-2.087, 1.476, -3.131], [-6.262, 8.855, -1.044], [-6.262, 2.952, -1.044], [-10.436, 8.855, -1.044], [-2.087, 2.952, -1.044], [-8.349, 4.428, -1.044], [-4.174, 4.428, -1.044], [-8.349, 10.331, -1.044], [0.0, 4.428, -1.044], [-8.349, 5.904, 1.044], [-4.174, 5.904, 1.044], [-12.524, 5.904, 1.044], [0.0, 5.904, 1.044], [-6.262, 7.38, 1.044], [-2.087, 7.38, 1.044], [-10.436, 7.38, 1.044], [-2.087, 1.476, 1.044], [-6.262, 8.855, 3.131], [-6.262, 2.952, 3.131], [-10.436, 8.855, 3.131], [-2.087, 2.952, 3.131], [-8.349, 4.428, 3.131], [-4.174, 4.428, 3.131], [-8.349, 10.331, 3.131], [0.0, 4.428, 3.131], [-8.349, 5.904, 5.218], [-4.174, 5.904, 5.218], [-12.524, 5.904, 5.218], [0.0, 5.904, 5.218], [-6.262, 7.38, 5.218], [-2.087, 7.38, 5.218], [-10.436, 7.38, 5.218], [-2.087, 1.476, 5.218], [-6.263, 3.103, 7.173], [0.014, 4.289, 7.218], [-2.122, 2.94, 7.272], [-6.227, 8.933, 7.284], [-8.409, 10.238, 7.303], [-4.159, 4.483, 7.341], [-8.327, 4.559, 7.402], [-10.465, 8.689, 7.424], [-1.961, 7.292, 9.014], [-2.094, 1.268, 9.189], [-4.256, 6.206, 9.21], [0.01, 5.696, 9.291], [-8.274, 6.195, 9.442], [-8.354, 11.538, 9.498], [-6.214, 7.748, 9.526], [-10.567, 7.298, 9.654], [-1.876, 8.188, 11.28], [-1.998, 2.352, 11.408], [-0.361, 4.372, 11.492], [-3.905, 5.689, 11.689], [-8.784, 10.282, 11.918], [-7.916, 5.71, 11.979], [-5.635, 8.584, 12.257], [-10.892, 7.391, 12.387], [-2.07, 5.07, 12.965], [-8.23, 8.038, 12.983], [-7.409, 3.673, 13.053], [0.599, 5.854, 13.108], [-0.916, 0.514, 13.105], [-4.682, 4.08, 13.168], [-4.03, 6.822, 13.773], [-9.345, 5.478, 13.79], [-0.21, 3.19, 13.879], [2.323, 3.915, 13.821], [-7.438, 10.516, 13.95], [-6.523, 6.125, 13.945], [-2.878, 2.407, 13.895], [-1.36, 7.528, 13.975], [-4.525, 9.077, 15.369], [-0.806, 5.346, 15.397], [-9.713, 7.65, 15.371], [-3.451, 4.65, 15.393], [-6.064, 3.902, 15.428], [1.801, 6.107, 15.419], [-7.087, 8.306, 15.438], [0.252, 0.913, 15.469], [-7.931, 5.726, 16.214], [-2.724, 7.197, 16.222], [-1.633, 2.798, 16.242], [-8.939, 10.168, 16.249], [0.976, 3.479, 16.234], [-4.246, 2.013, 16.241], [-5.273, 6.448, 16.306], [-10.483, 4.973, 16.374], [-1.1, 0.603, 17.804], [-2.152, 5.004, 17.825], [-7.427, 3.514, 17.764], [-8.455, 7.958, 17.745], [-11.002, 7.207, 17.842], [0.48, 5.716, 17.826], [-4.763, 4.226, 17.822], [-5.818, 8.656, 17.836], [2.257, 3.841, 18.702], [-2.962, 2.357, 18.68], [-4.031, 6.775, 18.666], [-9.249, 5.307, 18.691], [-0.371, 3.139, 18.67], [-1.441, 7.548, 18.635], [-6.667, 6.068, 18.647], [-7.696, 10.513, 18.686], [0.157, 0.953, 20.223], [-0.898, 5.361, 20.184], [-6.123, 3.868, 20.185], [-7.159, 8.308, 20.203], [-9.743, 7.539, 20.244], [1.758, 6.058, 20.236], [-3.466, 4.587, 20.212], [-4.524, 9.006, 20.22], [-8.996, 10.076, 21.117], [-1.686, 2.699, 21.084], [-2.732, 7.13, 21.131], [-7.941, 5.641, 21.087], [0.885, 3.488, 21.093], [-4.336, 1.983, 21.019], [-5.382, 6.411, 21.047], [-10.602, 4.967, 21.101]]}, "structure_relaxed_in_r2scan": {"lattice_angstrom": [[4.174, 5.904, 0.0], [-12.523, 5.904, 0.0], [1.321, -1.065, 40.685]], "species": ["Mo", "Mo", "Mo", "Mo", "Ir", "Ir", "Ir", "Ir", "Ir", "Mo", "Ir", "Ir", "Ir", "Mo", "Mo", "Mo", "Ir", "Mo", "Mo", "Ir", "Mo", "Ir", "Mo", "Ir", "P", "P", "Ir", "Ir", "Ir", "Ir", "Ir", "In", "In", "P", "P", "In", "In", "In", "In", "P", "P", "In", "In", "P", "P", "P", "P", "P", "In", "In", "In", "P", "In", "In", "In", "P", "In", "P", "In", "P", "P", "In", "In", "In", "In", "P", "P", "P", "P", "In", "In", "In", "In", "P", "P", "P", "P", "In", "In", "In", "In", "P", "P", "P", "P", "In", "In", "In", "In", "P", "P", "P", "P", "In", "In", "In", "In", "P", "P", "P", "P", "In", "In", "In", "In", "P", "P", "P", "P", "In", "P", "In", "In", "P", "P", "P", "In", "P", "P", "In", "In", "In", "In", "P", "P", "In", "In", "P", "P", "P", "P", "In", "In", "Ir", "Ir", "Ir", "Mo", "Ir", "Mo", "Ir", "Ir", "Mo", "Ir", "Mo", "Mo", "Ir", "Mo", "Mo", "Ir", "Mo", "Mo", "Ir", "Mo", "Ir", "Ir", "Ir", "Ir", "Ir", "Ir", "Mo", "Mo", "Mo", "Mo", "Mo", "Mo", "Mo", "Mo", "Ir", "Ir", "Ir", "Ir", "Mo", "Mo", "Mo", "Mo", "Ir", "Ir", "Ir", "Ir", "Mo", "Mo", "Mo", "Mo", "Ir", "Ir", "Ir", "Ir", "Mo", "Mo", "Mo", "Mo", "Ir", "Ir", "Ir", "Ir"], "cartesian_positions_angstrom": [[-6.141, 5.29, -18.179], [-7.207, 9.71, -18.163], [-0.914, 6.848, -18.074], [0.132, 2.386, -17.991], [-3.49, 6.035, -18.05], [-9.783, 8.969, -18.038], [-8.748, 4.509, -18.021], [-2.427, 1.579, -18.018], [-4.339, 3.502, -17.307], [-7.948, 6.935, -17.234], [-10.588, 6.393, -17.233], [0.868, 4.993, -17.219], [-5.41, 7.884, -17.256], [-2.744, 8.558, -17.191], [3.529, 5.58, -17.102], [-1.687, 4.155, -17.099], [-8.288, 9.013, -15.815], [-5.036, 5.634, -15.788], [0.173, 7.309, -15.776], [-2.194, 6.404, -15.61], [-6.037, 10.095, -15.675], [-1.174, 1.92, -15.621], [1.515, 2.919, -15.674], [-7.341, 4.854, -15.588], [-11.616, 6.584, -15.114], [1.688, 5.582, -15.055], [-3.209, 3.884, -14.911], [-9.303, 6.637, -14.822], [-4.198, 8.206, -14.865], [-0.333, 4.59, -14.611], [3.649, 5.118, -14.19], [-6.719, 7.45, -14.136], [-5.77, 2.92, -14.014], [-3.648, 5.922, -13.843], [-8.722, 4.449, -13.726], [-9.633, 8.765, -13.046], [-1.616, 2.808, -13.058], [-0.119, 5.779, -12.02], [-8.408, 11.648, -11.635], [-1.864, 7.702, -11.564], [-6.38, 7.287, -11.526], [-8.376, 5.691, -11.333], [-4.016, 6.337, -11.31], [-10.434, 7.226, -11.249], [-2.162, 1.281, -11.225], [-0.006, 4.477, -9.579], [-8.358, 10.322, -9.403], [-4.052, 4.571, -9.428], [-6.355, 8.778, -9.4], [-6.084, 3.025, -9.367], [-2.044, 2.97, -9.317], [-8.35, 4.236, -9.292], [2.049, 2.975, -9.311], [0.013, 5.852, -7.388], [-8.348, 11.799, -7.321], [-2.018, 7.406, -7.309], [-8.365, 5.872, -7.316], [-6.274, 7.339, -7.294], [-4.125, 5.949, -7.288], [-10.438, 7.366, -7.266], [-2.089, 1.46, -7.271], [-6.262, 8.855, -5.218], [-6.262, 2.952, -5.218], [-10.436, 8.855, -5.218], [-2.087, 2.952, -5.218], [-8.349, 4.428, -5.218], [-4.174, 4.428, -5.218], [-8.349, 10.331, -5.218], [0.0, 4.428, -5.218], [-8.349, 5.904, -3.131], [-4.174, 5.904, -3.131], [-12.524, 5.904, -3.131], [0.0, 5.904, -3.131], [-6.262, 7.38, -3.131], [-2.087, 7.38, -3.131], [-10.436, 7.38, -3.131], [-2.087, 1.476, -3.131], [-6.262, 8.855, -1.044], [-6.262, 2.952, -1.044], [-10.436, 8.855, -1.044], [-2.087, 2.952, -1.044], [-8.349, 4.428, -1.044], [-4.174, 4.428, -1.044], [-8.349, 10.331, -1.044], [0.0, 4.428, -1.044], [-8.349, 5.904, 1.044], [-4.174, 5.904, 1.044], [-12.524, 5.904, 1.044], [0.0, 5.904, 1.044], [-6.262, 7.38, 1.044], [-2.087, 7.38, 1.044], [-10.436, 7.38, 1.044], [-2.087, 1.476, 1.044], [-6.262, 8.855, 3.131], [-6.262, 2.952, 3.131], [-10.436, 8.855, 3.131], [-2.087, 2.952, 3.131], [-8.349, 4.428, 3.131], [-4.174, 4.428, 3.131], [-8.349, 10.331, 3.131], [0.0, 4.428, 3.131], [-8.349, 5.904, 5.218], [-4.174, 5.904, 5.218], [-12.524, 5.904, 5.218], [0.0, 5.904, 5.218], [-6.262, 7.38, 5.218], [-2.087, 7.38, 5.218], [-10.436, 7.38, 5.218], [-2.087, 1.476, 5.218], [-6.276, 3.092, 7.186], [0.004, 4.276, 7.205], [-2.138, 2.931, 7.28], [-6.238, 8.928, 7.29], [-8.424, 10.236, 7.284], [-4.175, 4.476, 7.332], [-8.339, 4.562, 7.402], [-10.473, 8.678, 7.432], [-1.999, 7.277, 9.026], [-2.133, 1.259, 9.198], [-4.31, 6.214, 9.188], [-0.031, 5.674, 9.277], [-8.313, 6.218, 9.434], [-8.389, 11.533, 9.478], [-6.255, 7.775, 9.545], [-10.616, 7.302, 9.661], [-2.018, 8.023, 11.36], [-1.954, 2.305, 11.429], [-0.346, 4.386, 11.528], [-3.979, 5.658, 11.676], [-8.819, 10.263, 11.917], [-7.961, 5.724, 11.988], [-5.628, 8.632, 12.233], [-10.864, 7.376, 12.397], [-2.062, 5.209, 12.938], [-8.209, 8.035, 13.026], [-7.375, 3.708, 13.084], [0.588, 5.918, 13.157], [-0.89, 0.505, 13.129], [-4.617, 4.001, 13.185], [-4.069, 6.829, 13.78], [-9.324, 5.457, 13.848], [-0.212, 3.186, 13.885], [2.317, 3.917, 13.844], [-7.436, 10.525, 13.942], [-6.51, 6.159, 13.958], [-2.857, 2.412, 13.946], [-1.37, 7.536, 14.02], [-4.507, 9.122, 15.387], [-0.773, 5.341, 15.411], [-9.692, 7.629, 15.41], [-3.431, 4.683, 15.388], [-6.023, 3.92, 15.442], [1.824, 6.035, 15.438], [-7.055, 8.296, 15.469], [0.27, 0.941, 15.501], [-7.91, 5.741, 16.255], [-2.703, 7.228, 16.245], [-1.624, 2.805, 16.281], [-8.917, 10.152, 16.267], [0.992, 3.502, 16.275], [-4.212, 2.039, 16.265], [-5.243, 6.448, 16.318], [-10.467, 4.979, 16.388], [-1.073, 0.628, 17.828], [-2.136, 5.031, 17.831], [-7.403, 3.536, 17.769], [-8.425, 7.961, 17.776], [-10.972, 7.205, 17.852], [0.497, 5.726, 17.816], [-4.727, 4.235, 17.814], [-5.772, 8.673, 17.839], [2.279, 3.828, 18.708], [-2.935, 2.349, 18.696], [-4.005, 6.771, 18.676], [-9.224, 5.306, 18.695], [-0.353, 3.161, 18.694], [-1.42, 7.564, 18.651], [-6.633, 6.089, 18.655], [-7.678, 10.538, 18.697], [0.175, 0.981, 20.228], [-0.874, 5.403, 20.194], [-6.088, 3.902, 20.21], [-7.129, 8.335, 20.217], [-9.718, 7.555, 20.259], [1.783, 6.059, 20.239], [-3.439, 4.585, 20.22], [-4.496, 9.02, 20.235], [-8.968, 10.089, 21.114], [-1.669, 2.705, 21.089], [-2.694, 7.151, 21.132], [-7.915, 5.667, 21.106], [0.889, 3.502, 21.116], [-4.32, 2.02, 21.036], [-5.362, 6.445, 21.055], [-10.584, 4.965, 21.13]]}}, {"contact_face": "(001)", "contact_strains_percent": [3.5, -2.7], "area_angstrom2": 98.6, "formula": "In56Ir56Mo56P60", "electron_barrier_eV": 0.16, "hole_barrier_eV": 1.17, "interface_energy_J_per_m2": 1.22, "rough_electron_barriers_at_the_semiconductors_upper_and_lower_faces_from_the_field_in_its_middle_eV": [0.06, 0.27], "k_mesh": [4, 2, 1], "largest_force_eV_per_angstrom": 0.063, "relaxation_settled": true, "thickest_mixed_layer_angstrom": 0.0, "contact_atoms": 112, "contact_atoms_over_3.6_angstrom_from_the_semiconductors": 80, "structure_from_the_learned_potential": {"lattice_angstrom": [[4.174, 5.904, 0.0], [-12.523, 5.904, 0.0], [-2.628, 4.267, 46.575]], "species": ["Mo", "Mo", "Mo", "Mo", "Mo", "Mo", "Mo", "Mo", "Ir", "Ir", "Ir", "Ir", "Ir", "Ir", "Ir", "Ir", "Ir", "Ir", "Ir", "Ir", "Ir", "Ir", "Ir", "Ir", "Mo", "Mo", "Mo", "Mo", "Mo", "Mo", "Mo", "Mo", "P", "P", "P", "P", "In", "In", "P", "P", "In", "In", "In", "In", "In", "In", "P", "P", "P", "P", "P", "In", "P", "P", "In", "P", "In", "In", "In", "P", "In", "In", "P", "P", "P", "In", "In", "In", "In", "In", "P", "P", "P", "P", "In", "In", "In", "In", "P", "P", "P", "P", "In", "In", "In", "In", "P", "P", "P", "P", "In", "In", "In", "In", "P", "P", "P", "P", "In", "In", "In", "In", "P", "P", "P", "P", "In", "In", "In", "In", "P", "P", "P", "P", "In", "P", "In", "P", "In", "P", "P", "In", "In", "P", "In", "In", "P", "In", "P", "P", "P", "P", "P", "In", "In", "P", "In", "In", "In", "In", "P", "In", "In", "P", "P", "P", "P", "P", "Ir", "Ir", "Ir", "Ir", "Ir", "Ir", "Ir", "Ir", "Mo", "Mo", "Mo", "Mo", "Mo", "Mo", "Mo", "Mo", "Mo", "Mo", "Mo", "Mo", "Mo", "Mo", "Mo", "Mo", "Ir", "Ir", "Ir", "Ir", "Ir", "Ir", "Ir", "Ir", "Ir", "Ir", "Ir", "Ir", "Ir", "Ir", "Ir", "Ir", "Mo", "Mo", "Mo", "Mo", "Mo", "Mo", "Mo", "Mo", "Mo", "Mo", "Mo", "Mo", "Mo", "Mo", "Mo", "Mo", "Ir", "Ir", "Ir", "Ir", "Ir", "Ir", "Ir", "Ir", "Ir", "Ir", "Ir", "Ir", "Ir", "Ir", "Ir", "Ir", "Mo", "Mo", "Mo", "Mo", "Mo", "Mo", "Mo", "Mo"], "cartesian_positions_angstrom": [[3.689, 5.367, -18.87], [-7.718, 6.904, -18.872], [-10.352, 6.129, -18.857], [1.078, 4.638, -18.854], [-4.129, 3.161, -18.815], [-1.522, 3.912, -18.817], [-2.539, 8.335, -18.804], [-5.158, 7.62, -18.805], [-5.947, 5.025, -18.112], [-2.292, 1.309, -18.088], [-9.581, 8.718, -18.079], [0.313, 2.052, -18.079], [-3.34, 5.756, -18.045], [-6.984, 9.458, -18.056], [-0.734, 6.472, -18.041], [-8.537, 4.294, -18.033], [2.372, 5.018, -16.49], [-2.834, 3.553, -16.476], [-9.009, 6.505, -16.483], [-11.696, 5.746, -16.459], [-3.853, 7.977, -16.431], [-5.428, 2.83, -16.423], [-0.219, 4.277, -16.432], [-6.458, 7.247, -16.407], [1.644, 2.384, -15.786], [-4.672, 5.446, -15.759], [0.542, 6.914, -15.738], [-1.021, 1.669, -15.72], [-7.248, 4.685, -15.675], [-5.604, 9.907, -15.662], [-8.308, 9.159, -15.644], [-2.099, 6.092, -15.576], [-10.326, 6.163, -14.606], [3.626, 5.434, -14.482], [0.09, 3.259, -14.191], [-0.276, 5.493, -14.019], [-2.169, 8.336, -13.864], [-6.436, 7.958, -13.779], [-3.49, 5.014, -13.745], [-8.354, 4.052, -13.595], [-2.635, 2.632, -13.563], [-9.578, 8.579, -13.257], [-0.062, 0.068, -11.788], [-8.377, 5.604, -11.499], [-0.059, 5.967, -11.433], [-4.017, 5.982, -11.428], [-6.291, 7.135, -11.432], [-2.018, 7.574, -11.401], [-2.135, 1.5, -11.355], [-10.377, 7.244, -11.305], [-8.344, 10.368, -9.584], [-6.328, 8.796, -9.443], [0.016, 4.408, -9.418], [-4.111, 4.484, -9.36], [-10.402, 8.865, -9.342], [-8.392, 4.327, -9.317], [-2.074, 2.964, -9.299], [-6.21, 3.044, -9.299], [-8.332, 11.757, -7.368], [-6.293, 7.372, -7.319], [0.017, 5.891, -7.309], [-8.375, 5.896, -7.295], [-2.053, 7.382, -7.292], [-10.445, 7.375, -7.287], [-2.062, 1.44, -7.277], [-4.167, 5.95, -7.272], [-6.262, 8.855, -5.218], [-6.262, 2.952, -5.218], [-10.436, 8.855, -5.218], [-2.087, 2.952, -5.218], [-8.349, 4.428, -5.218], [-4.174, 4.428, -5.218], [-8.349, 10.331, -5.218], [0.0, 4.428, -5.218], [-8.349, 5.904, -3.131], [-4.174, 5.904, -3.131], [-12.524, 5.904, -3.131], [0.0, 5.904, -3.131], [-6.262, 7.38, -3.131], [-2.087, 7.38, -3.131], [-10.436, 7.38, -3.131], [-2.087, 1.476, -3.131], [-6.262, 8.855, -1.044], [-6.262, 2.952, -1.044], [-10.436, 8.855, -1.044], [-2.087, 2.952, -1.044], [-8.349, 4.428, -1.044], [-4.174, 4.428, -1.044], [-8.349, 10.331, -1.044], [0.0, 4.428, -1.044], [-8.349, 5.904, 1.044], [-4.174, 5.904, 1.044], [-12.524, 5.904, 1.044], [0.0, 5.904, 1.044], [-6.262, 7.38, 1.044], [-2.087, 7.38, 1.044], [-10.436, 7.38, 1.044], [-2.087, 1.476, 1.044], [-6.262, 8.855, 3.131], [-6.262, 2.952, 3.131], [-10.436, 8.855, 3.131], [-2.087, 2.952, 3.131], [-8.349, 4.428, 3.131], [-4.174, 4.428, 3.131], [-8.349, 10.331, 3.131], [0.0, 4.428, 3.131], [-8.349, 5.904, 5.218], [-4.174, 5.904, 5.218], [-12.524, 5.904, 5.218], [0.0, 5.904, 5.218], [-6.262, 7.38, 5.218], [-2.087, 7.38, 5.218], [-10.436, 7.38, 5.218], [-2.087, 1.476, 5.218], [-6.307, 8.872, 7.274], [-4.156, 4.399, 7.274], [-2.094, 8.874, 7.284], [0.01, 4.385, 7.29], [-2.082, 2.921, 7.315], [-8.37, 10.36, 7.313], [-8.38, 4.413, 7.325], [-10.42, 8.828, 7.336], [-4.176, 5.976, 9.249], [-6.318, 7.298, 9.287], [-0.014, 5.869, 9.338], [0.033, 0.073, 9.356], [-2.056, 7.379, 9.372], [-8.405, 5.845, 9.438], [-2.118, 1.453, 9.454], [-10.416, 7.426, 9.526], [-8.21, 10.214, 11.271], [-4.258, 4.618, 11.359], [-0.079, 4.392, 11.41], [-2.267, 3.068, 11.422], [-6.252, 8.573, 11.454], [-8.379, 4.221, 11.464], [-6.174, 2.919, 11.464], [2.114, 3.024, 11.672], [-7.548, 11.174, 13.454], [-0.605, 5.527, 13.604], [-6.429, 7.18, 13.632], [-4.492, 5.485, 13.753], [-8.172, 4.726, 13.917], [-1.547, 7.928, 13.922], [-2.577, 2.762, 14.03], [-9.775, 7.803, 14.11], [2.233, 4.117, 14.244], [-0.786, 1.548, 14.327], [-7.994, 7.073, 15.438], [-4.42, 3.329, 15.431], [-5.443, 7.86, 15.624], [-10.602, 6.249, 15.635], [-2.872, 8.644, 15.641], [-1.841, 4.22, 15.684], [3.434, 5.528, 15.687], [0.799, 4.892, 15.792], [-2.558, 1.565, 16.393], [-1.04, 6.773, 16.405], [-9.854, 8.85, 16.439], [-6.218, 5.21, 16.445], [0.042, 2.273, 16.455], [-7.224, 9.618, 16.47], [-3.624, 6.032, 16.466], [-8.845, 4.458, 16.567], [-5.704, 3.013, 18.02], [-6.739, 7.428, 18.026], [-3.1, 3.721, 18.022], [-11.942, 5.976, 18.05], [-9.34, 6.725, 18.057], [2.144, 5.224, 18.068], [-0.5, 4.471, 18.075], [-4.119, 8.174, 18.096], [-1.266, 1.907, 18.788], [0.299, 7.076, 18.787], [-4.911, 5.6, 18.793], [-2.296, 6.336, 18.806], [-8.56, 9.285, 18.817], [-7.513, 4.875, 18.83], [-5.967, 10.019, 18.844], [1.359, 2.654, 18.85], [-5.443, 7.806, 20.49], [-8.043, 7.074, 20.49], [-2.826, 8.55, 20.482], [0.823, 4.869, 20.486], [-10.651, 6.336, 20.486], [-1.796, 4.121, 20.475], [3.436, 5.604, 20.486], [-4.399, 3.383, 20.469], [-6.212, 5.228, 21.253], [-8.824, 4.49, 21.255], [-3.61, 5.966, 21.241], [0.04, 2.28, 21.241], [-7.268, 9.659, 21.26], [-2.57, 1.539, 21.241], [-9.869, 8.925, 21.251], [-0.998, 6.704, 21.237], [-6.742, 7.443, 22.907], [-9.35, 6.705, 22.903], [-4.135, 8.179, 22.9], [-0.48, 4.489, 22.892], [-11.955, 5.969, 22.902], [-3.091, 3.75, 22.89], [2.133, 5.229, 22.896], [-5.7, 3.012, 22.896], [-4.918, 5.597, 23.656], [-7.526, 4.859, 23.66], [-2.308, 6.334, 23.648], [1.345, 2.646, 23.652], [-5.96, 10.027, 23.662], [-1.263, 1.91, 23.653], [-8.568, 9.288, 23.665], [0.301, 7.073, 23.647], [-5.444, 7.812, 25.321], [-8.05, 7.072, 25.321], [-2.837, 8.545, 25.313], [0.828, 4.856, 25.31], [-10.655, 6.335, 25.326], [-1.785, 4.125, 25.312], [3.441, 5.598, 25.314], [-4.401, 3.384, 25.309], [-6.228, 5.229, 26.077], [-8.833, 4.491, 26.078], [-3.615, 5.968, 26.06], [0.051, 2.284, 26.077], [-7.26, 9.657, 26.086], [-2.561, 1.547, 26.056], [-9.871, 8.91, 26.07], [-1.0, 6.7, 26.062]]}, "structure_relaxed_in_r2scan": {"lattice_angstrom": [[4.174, 5.904, 0.0], [-12.523, 5.904, 0.0], [-2.62, 4.271, 46.544]], "species": ["Mo", "Mo", "Mo", "Mo", "Mo", "Mo", "Mo", "Mo", "Ir", "Ir", "Ir", "Ir", "Ir", "Ir", "Ir", "Ir", "Ir", "Ir", "Ir", "Ir", "Ir", "Ir", "Ir", "Ir", "Mo", "Mo", "Mo", "Mo", "Mo", "Mo", "Mo", "Mo", "P", "P", "P", "P", "In", "In", "P", "P", "In", "In", "In", "In", "In", "In", "P", "P", "P", "P", "P", "In", "P", "P", "In", "P", "In", "In", "In", "P", "In", "In", "P", "P", "P", "In", "In", "In", "In", "In", "P", "P", "P", "P", "In", "In", "In", "In", "P", "P", "P", "P", "In", "In", "In", "In", "P", "P", "P", "P", "In", "In", "In", "In", "P", "P", "P", "P", "In", "In", "In", "In", "P", "P", "P", "P", "In", "In", "In", "In", "P", "P", "P", "P", "In", "P", "In", "P", "In", "P", "P", "In", "In", "P", "In", "In", "P", "In", "P", "P", "P", "P", "P", "In", "In", "P", "In", "In", "In", "In", "P", "In", "In", "P", "P", "P", "P", "P", "Ir", "Ir", "Ir", "Ir", "Ir", "Ir", "Ir", "Ir", "Mo", "Mo", "Mo", "Mo", "Mo", "Mo", "Mo", "Mo", "Mo", "Mo", "Mo", "Mo", "Mo", "Mo", "Mo", "Mo", "Ir", "Ir", "Ir", "Ir", "Ir", "Ir", "Ir", "Ir", "Ir", "Ir", "Ir", "Ir", "Ir", "Ir", "Ir", "Ir", "Mo", "Mo", "Mo", "Mo", "Mo", "Mo", "Mo", "Mo", "Mo", "Mo", "Mo", "Mo", "Mo", "Mo", "Mo", "Mo", "Ir", "Ir", "Ir", "Ir", "Ir", "Ir", "Ir", "Ir", "Ir", "Ir", "Ir", "Ir", "Ir", "Ir", "Ir", "Ir", "Mo", "Mo", "Mo", "Mo", "Mo", "Mo", "Mo", "Mo"], "cartesian_positions_angstrom": [[3.688, 5.366, -18.877], [-7.742, 6.876, -18.878], [-10.366, 6.114, -18.859], [1.07, 4.646, -18.852], [-4.129, 3.162, -18.825], [-1.526, 3.905, -18.824], [-2.55, 8.33, -18.825], [-5.165, 7.605, -18.804], [-5.947, 5.031, -18.154], [-2.292, 1.316, -18.116], [-9.592, 8.726, -18.089], [0.314, 2.039, -18.092], [-3.348, 5.755, -18.078], [-6.989, 9.456, -18.081], [-0.739, 6.47, -18.085], [-8.536, 4.289, -18.06], [2.379, 5.03, -16.499], [-2.829, 3.543, -16.504], [-9.045, 6.486, -16.504], [-11.694, 5.746, -16.459], [-3.851, 7.94, -16.429], [-5.435, 2.835, -16.47], [-0.225, 4.303, -16.445], [-6.47, 7.197, -16.451], [1.627, 2.387, -15.8], [-4.674, 5.401, -15.76], [0.519, 6.915, -15.74], [-1.018, 1.666, -15.742], [-7.258, 4.691, -15.685], [-5.632, 9.852, -15.696], [-8.306, 9.132, -15.66], [-2.084, 6.078, -15.621], [-10.306, 6.144, -14.598], [3.644, 5.42, -14.509], [0.067, 3.289, -14.242], [-0.256, 5.515, -13.973], [-2.121, 8.37, -13.888], [-6.475, 7.983, -13.788], [-3.49, 4.998, -13.738], [-8.349, 4.084, -13.608], [-2.637, 2.592, -13.584], [-9.614, 8.578, -13.28], [-0.049, 0.077, -11.8], [-8.351, 5.628, -11.492], [-0.057, 5.982, -11.414], [-4.0, 5.976, -11.434], [-6.269, 7.142, -11.44], [-2.022, 7.59, -11.427], [-2.121, 1.5, -11.348], [-10.368, 7.253, -11.299], [-8.338, 10.375, -9.576], [-6.33, 8.793, -9.452], [0.018, 4.409, -9.409], [-4.104, 4.484, -9.358], [-10.391, 8.873, -9.338], [-8.397, 4.334, -9.32], [-2.068, 2.961, -9.3], [-6.211, 3.056, -9.317], [-8.33, 11.759, -7.377], [-6.288, 7.377, -7.314], [0.015, 5.893, -7.317], [-8.37, 5.898, -7.304], [-2.051, 7.394, -7.298], [-10.442, 7.378, -7.281], [-2.061, 1.442, -7.27], [-4.162, 5.949, -7.284], [-6.262, 8.855, -5.218], [-6.262, 2.952, -5.218], [-10.436, 8.855, -5.218], [-2.087, 2.952, -5.218], [-8.349, 4.428, -5.218], [-4.174, 4.428, -5.218], [-8.349, 10.331, -5.218], [0.0, 4.428, -5.218], [-8.349, 5.904, -3.131], [-4.174, 5.904, -3.131], [-12.524, 5.904, -3.131], [0.0, 5.904, -3.131], [-6.262, 7.38, -3.131], [-2.087, 7.38, -3.131], [-10.436, 7.38, -3.131], [-2.087, 1.476, -3.131], [-6.262, 8.855, -1.044], [-6.262, 2.952, -1.044], [-10.436, 8.855, -1.044], [-2.087, 2.952, -1.044], [-8.349, 4.428, -1.044], [-4.174, 4.428, -1.044], [-8.349, 10.331, -1.044], [0.0, 4.428, -1.044], [-8.349, 5.904, 1.044], [-4.174, 5.904, 1.044], [-12.524, 5.904, 1.044], [0.0, 5.904, 1.044], [-6.262, 7.38, 1.044], [-2.087, 7.38, 1.044], [-10.436, 7.38, 1.044], [-2.087, 1.476, 1.044], [-6.262, 8.855, 3.131], [-6.262, 2.952, 3.131], [-10.436, 8.855, 3.131], [-2.087, 2.952, 3.131], [-8.349, 4.428, 3.131], [-4.174, 4.428, 3.131], [-8.349, 10.331, 3.131], [0.0, 4.428, 3.131], [-8.349, 5.904, 5.218], [-4.174, 5.904, 5.218], [-12.524, 5.904, 5.218], [0.0, 5.904, 5.218], [-6.262, 7.38, 5.218], [-2.087, 7.38, 5.218], [-10.436, 7.38, 5.218], [-2.087, 1.476, 5.218], [-6.299, 8.87, 7.287], [-4.151, 4.407, 7.273], [-2.086, 8.872, 7.297], [0.009, 4.386, 7.282], [-2.082, 2.913, 7.331], [-8.367, 10.357, 7.302], [-8.373, 4.418, 7.319], [-10.42, 8.823, 7.351], [-4.16, 5.975, 9.263], [-6.308, 7.296, 9.292], [-0.008, 5.857, 9.348], [0.038, 0.056, 9.362], [-2.044, 7.384, 9.372], [-8.4, 5.841, 9.446], [-2.114, 1.445, 9.452], [-10.414, 7.419, 9.525], [-8.226, 10.194, 11.277], [-4.242, 4.638, 11.381], [-0.081, 4.389, 11.422], [-2.262, 3.058, 11.435], [-6.246, 8.584, 11.456], [-8.374, 4.229, 11.471], [-6.158, 2.941, 11.468], [2.102, 3.012, 11.704], [-7.596, 11.244, 13.431], [-0.594, 5.552, 13.615], [-6.444, 7.236, 13.676], [-4.469, 5.518, 13.779], [-8.085, 4.78, 13.905], [-1.568, 7.959, 13.916], [-2.572, 2.777, 14.028], [-9.785, 7.771, 14.154], [2.211, 4.182, 14.259], [-0.729, 1.604, 14.345], [-7.996, 7.066, 15.488], [-4.409, 3.327, 15.427], [-5.411, 7.847, 15.67], [-10.589, 6.179, 15.655], [-2.861, 8.667, 15.684], [-1.86, 4.256, 15.71], [3.427, 5.564, 15.703], [0.782, 4.939, 15.812], [-2.554, 1.581, 16.401], [-1.022, 6.792, 16.416], [-9.878, 8.876, 16.415], [-6.196, 5.211, 16.457], [0.046, 2.289, 16.486], [-7.238, 9.613, 16.487], [-3.598, 6.038, 16.496], [-8.857, 4.449, 16.565], [-5.697, 3.012, 18.055], [-6.729, 7.428, 18.036], [-3.091, 3.705, 18.065], [-11.938, 5.951, 18.062], [-9.352, 6.724, 18.089], [2.146, 5.208, 18.102], [-0.505, 4.477, 18.091], [-4.103, 8.184, 18.132], [-1.254, 1.9, 18.791], [0.304, 7.082, 18.789], [-4.909, 5.603, 18.795], [-2.295, 6.344, 18.81], [-8.557, 9.272, 18.81], [-7.512, 4.879, 18.816], [-5.96, 10.013, 18.834], [1.359, 2.645, 18.836], [-5.436, 7.802, 20.499], [-8.041, 7.072, 20.493], [-2.82, 8.562, 20.5], [0.822, 4.865, 20.502], [-10.653, 6.332, 20.495], [-1.787, 4.12, 20.487], [3.437, 5.6, 20.497], [-4.392, 3.388, 20.489], [-6.21, 5.245, 21.248], [-8.824, 4.499, 21.246], [-3.605, 5.97, 21.238], [0.043, 2.28, 21.238], [-7.258, 9.653, 21.246], [-2.565, 1.54, 21.234], [-9.873, 8.918, 21.239], [-0.994, 6.712, 21.23], [-6.743, 7.438, 22.891], [-9.348, 6.698, 22.886], [-4.136, 8.177, 22.888], [-0.477, 4.487, 22.882], [-11.953, 5.964, 22.887], [-3.092, 3.748, 22.882], [2.135, 5.228, 22.885], [-5.7, 3.008, 22.882], [-4.91, 5.595, 23.626], [-7.521, 4.857, 23.633], [-2.3, 6.335, 23.62], [1.347, 2.647, 23.62], [-5.952, 10.024, 23.629], [-1.258, 1.906, 23.623], [-8.565, 9.29, 23.629], [0.307, 7.076, 23.62], [-5.44, 7.811, 25.312], [-8.05, 7.082, 25.315], [-2.831, 8.551, 25.31], [0.828, 4.859, 25.304], [-10.654, 6.334, 25.312], [-1.782, 4.123, 25.302], [3.44, 5.598, 25.308], [-4.396, 3.381, 25.303], [-6.225, 5.231, 26.042], [-8.828, 4.497, 26.038], [-3.606, 5.976, 26.035], [0.048, 2.268, 26.049], [-7.264, 9.66, 26.048], [-2.558, 1.546, 26.028], [-9.877, 8.906, 26.04], [-0.997, 6.71, 26.042]]}}, {"contact_face": "(101)", "contact_strains_percent": [7.0, -4.3], "area_angstrom2": 73.9, "formula": "In42Ir40Mo32P45", "electron_barrier_eV": 0.11, "hole_barrier_eV": 1.22, "interface_energy_J_per_m2": 0.89, "rough_electron_barriers_at_the_semiconductors_upper_and_lower_faces_from_the_field_in_its_middle_eV": [0.05, 0.18], "k_mesh": [4, 2, 1], "largest_force_eV_per_angstrom": 0.06, "relaxation_settled": true, "thickest_mixed_layer_angstrom": 0.0, "contact_atoms": 72, "contact_atoms_over_3.6_angstrom_from_the_semiconductors": 45, "structure_from_the_learned_potential": {"lattice_angstrom": [[0.0, 5.904, 0.0], [-12.523, 0.0, 0.0], [-3.07, -2.812, 44.03]], "species": ["Ir", "Ir", "Ir", "Ir", "Mo", "Mo", "Mo", "Mo", "Mo", "Mo", "Mo", "Mo", "Ir", "Ir", "Ir", "Ir", "Ir", "Ir", "Ir", "Ir", "P", "P", "P", "P", "P", "In", "In", "In", "In", "In", "In", "P", "P", "P", "P", "P", "In", "P", "In", "In", "In", "P", "In", "In", "P", "P", "In", "In", "In", "P", "P", "P", "In", "In", "In", "P", "P", "P", "In", "In", "In", "P", "P", "P", "In", "In", "In", "P", "P", "P", "In", "In", "In", "P", "P", "P", "In", "In", "In", "P", "P", "P", "P", "P", "P", "In", "In", "In", "In", "In", "P", "P", "In", "P", "P", "P", "P", "In", "In", "In", "In", "In", "In", "P", "P", "P", "P", "Ir", "Ir", "Ir", "Ir", "Ir", "Ir", "Ir", "Ir", "Mo", "Mo", "Mo", "Mo", "Mo", "Mo", "Mo", "Mo", "Ir", "Ir", "Ir", "Ir", "Ir", "Ir", "Ir", "Ir", "Mo", "Mo", "Mo", "Mo", "Mo", "Mo", "Mo", "Mo", "Ir", "Ir", "Ir", "Ir", "Ir", "Ir", "Ir", "Ir", "Mo", "Mo", "Mo", "Mo", "Mo", "Mo", "Mo", "Mo", "Ir", "Ir", "Ir", "Ir"], "cartesian_positions_angstrom": [[-4.577, 3.622, -18.504], [-4.584, 0.736, -18.49], [-10.851, 0.694, -18.45], [-10.848, 3.667, -18.451], [-2.713, 5.122, -17.399], [-8.88, 5.126, -17.428], [-2.662, 2.191, -17.354], [-8.924, 2.173, -17.39], [-6.323, 5.094, -17.132], [-6.355, 2.197, -17.098], [-0.078, 5.087, -16.804], [-0.04, 2.257, -16.798], [-10.446, 3.7, -15.652], [-10.438, 0.642, -15.65], [-4.682, 0.65, -15.543], [-1.904, 0.662, -15.318], [-4.676, 3.709, -15.471], [-1.895, 3.708, -15.286], [-7.643, 0.623, -15.294], [-7.644, 3.734, -15.223], [-12.36, 3.176, -14.398], [-12.361, 0.907, -14.394], [-9.258, 5.156, -14.106], [-6.071, 5.138, -14.133], [-3.29, 5.166, -14.048], [-9.4, 2.249, -13.659], [-6.097, 2.195, -13.611], [-3.096, 2.269, -13.453], [-12.484, 0.279, -11.753], [-4.155, 5.624, -11.482], [-8.465, 5.742, -11.467], [-10.306, 1.602, -11.403], [-6.256, 1.227, -11.322], [-2.213, 1.426, -11.269], [0.016, 4.552, -9.589], [-8.312, 4.356, -9.356], [-6.261, 2.842, -9.35], [-4.188, 4.311, -9.335], [-10.467, 3.039, -9.322], [-2.018, 3.012, -9.315], [0.006, 5.878, -7.346], [-10.452, 1.477, -7.314], [-4.158, 5.903, -7.302], [-8.359, 5.907, -7.295], [-2.056, 1.47, -7.293], [-6.26, 1.431, -7.26], [-10.436, 2.952, -5.218], [-6.262, 2.952, -5.218], [-2.087, 2.952, -5.218], [0.0, 4.428, -5.218], [-8.349, 4.428, -5.218], [-4.174, 4.428, -5.218], [-8.349, 0.0, -3.131], [-4.174, 0.0, -3.131], [0.0, 0.0, -3.131], [-10.436, 1.476, -3.131], [-6.262, 1.476, -3.131], [-2.087, 1.476, -3.131], [-6.262, 2.952, -1.044], [-2.087, 2.952, -1.044], [-10.436, 2.952, -1.044], [-8.349, 4.428, -1.044], [-4.174, 4.428, -1.044], [0.0, 4.428, -1.044], [-4.174, 0.0, 1.044], [0.0, 0.0, 1.044], [-8.349, 0.0, 1.044], [-6.262, 1.476, 1.044], [-2.087, 1.476, 1.044], [-10.436, 1.476, 1.044], [-2.087, 2.952, 3.131], [-10.436, 2.952, 3.131], [-6.262, 2.952, 3.131], [-4.174, 4.428, 3.131], [0.0, 4.428, 3.131], [-8.349, 4.428, 3.131], [0.0, 0.0, 5.218], [-8.349, 0.0, 5.218], [-4.174, 0.0, 5.218], [-2.087, 1.476, 5.218], [-10.436, 1.476, 5.218], [-6.262, 1.476, 5.218], [-0.008, 4.401, 7.254], [-8.346, 4.402, 7.297], [-4.182, 4.414, 7.3], [-6.274, 2.932, 7.315], [-10.426, 2.933, 7.32], [-2.101, 2.94, 7.326], [-0.043, 0.085, 9.228], [-4.188, 0.067, 9.301], [-10.392, 1.382, 9.401], [-6.312, 1.436, 9.424], [-8.339, 5.773, 9.427], [-2.125, 1.542, 9.516], [-12.444, 4.221, 11.035], [-4.264, 4.567, 11.396], [-8.315, 4.262, 11.508], [-6.136, 2.841, 11.545], [-10.374, 2.742, 11.547], [-2.174, 3.119, 11.645], [-12.171, 5.373, 13.146], [-5.049, 5.324, 13.674], [-8.494, 5.304, 13.827], [-5.346, 2.323, 14.124], [-10.757, 2.341, 14.141], [-2.038, 1.174, 14.318], [-2.031, 3.424, 14.361], [-12.448, 0.922, 15.23], [-12.474, 3.737, 15.269], [-6.736, 0.875, 15.364], [-6.734, 3.754, 15.392], [-3.935, 3.726, 15.623], [-3.942, 0.893, 15.632], [-9.757, 0.883, 15.711], [-9.78, 3.772, 15.741], [-1.776, 2.238, 16.727], [-1.758, 5.311, 16.751], [-8.052, 2.32, 17.106], [-8.05, 5.263, 17.123], [-11.656, 5.284, 17.267], [-5.47, 5.263, 17.336], [-5.47, 2.319, 17.416], [-11.654, 2.307, 17.374], [-3.502, 3.81, 18.42], [-3.511, 0.83, 18.426], [-9.784, 0.837, 18.558], [-9.79, 3.809, 18.569], [-0.868, 3.812, 18.894], [-7.125, 3.799, 19.111], [-0.874, 0.824, 18.911], [-7.123, 0.835, 19.111], [-11.475, 2.312, 20.118], [-5.134, 2.316, 20.135], [-11.47, 5.269, 20.114], [-5.138, 5.263, 20.121], [-2.58, 2.323, 20.578], [-8.854, 2.314, 20.694], [-2.587, 5.265, 20.594], [-8.854, 5.273, 20.698], [-0.671, 3.797, 21.736], [-6.876, 3.792, 21.802], [-0.675, 0.841, 21.741], [-6.874, 0.844, 21.805], [-10.554, 3.796, 22.234], [-4.234, 3.793, 22.273], [-10.554, 0.84, 22.232], [-4.232, 0.842, 22.27], [-8.571, 2.319, 23.361], [-2.315, 2.32, 23.403], [-8.566, 5.262, 23.351], [-2.319, 5.26, 23.41], [-12.281, 2.321, 23.882], [-5.965, 2.321, 23.912], [-12.29, 5.266, 23.894], [-5.955, 5.262, 23.913], [-10.302, 3.806, 24.934], [-4.034, 3.786, 25.108], [-10.305, 0.829, 24.918], [-4.031, 0.849, 25.085]]}, "structure_relaxed_in_r2scan": {"lattice_angstrom": [[0.0, 5.904, 0.0], [-12.523, 0.0, 0.0], [-3.019, -2.863, 43.984]], "species": ["Ir", "Ir", "Ir", "Ir", "Mo", "Mo", "Mo", "Mo", "Mo", "Mo", "Mo", "Mo", "Ir", "Ir", "Ir", "Ir", "Ir", "Ir", "Ir", "Ir", "P", "P", "P", "P", "P", "In", "In", "In", "In", "In", "In", "P", "P", "P", "P", "P", "In", "P", "In", "In", "In", "P", "In", "In", "P", "P", "In", "In", "In", "P", "P", "P", "In", "In", "In", "P", "P", "P", "In", "In", "In", "P", "P", "P", "In", "In", "In", "P", "P", "P", "In", "In", "In", "P", "P", "P", "In", "In", "In", "P", "P", "P", "P", "P", "P", "In", "In", "In", "In", "In", "P", "P", "In", "P", "P", "P", "P", "In", "In", "In", "In", "In", "In", "P", "P", "P", "P", "Ir", "Ir", "Ir", "Ir", "Ir", "Ir", "Ir", "Ir", "Mo", "Mo", "Mo", "Mo", "Mo", "Mo", "Mo", "Mo", "Ir", "Ir", "Ir", "Ir", "Ir", "Ir", "Ir", "Ir", "Mo", "Mo", "Mo", "Mo", "Mo", "Mo", "Mo", "Mo", "Ir", "Ir", "Ir", "Ir", "Ir", "Ir", "Ir", "Ir", "Mo", "Mo", "Mo", "Mo", "Mo", "Mo", "Mo", "Mo", "Ir", "Ir", "Ir", "Ir"], "cartesian_positions_angstrom": [[-4.632, 3.649, -18.519], [-4.625, 0.727, -18.525], [-10.849, 0.706, -18.446], [-10.848, 3.669, -18.433], [-2.76, 5.129, -17.411], [-8.884, 5.136, -17.356], [-2.724, 2.185, -17.364], [-8.889, 2.18, -17.315], [-6.329, 5.128, -17.11], [-6.35, 2.183, -17.086], [-0.089, 5.143, -16.776], [-0.05, 2.221, -16.778], [-10.466, 3.671, -15.638], [-10.442, 0.684, -15.64], [-4.699, 0.643, -15.46], [-1.936, 0.686, -15.345], [-4.7, 3.714, -15.395], [-1.919, 3.695, -15.304], [-7.657, 0.623, -15.292], [-7.657, 3.74, -15.249], [-12.39, 3.162, -14.423], [-12.395, 0.904, -14.406], [-9.29, 5.157, -14.115], [-6.102, 5.128, -14.062], [-3.283, 5.166, -14.037], [-9.386, 2.263, -13.634], [-6.152, 2.201, -13.582], [-3.111, 2.263, -13.465], [-12.486, 0.213, -11.806], [-4.166, 5.619, -11.491], [-8.47, 5.73, -11.479], [-10.313, 1.577, -11.405], [-6.265, 1.213, -11.283], [-2.224, 1.408, -11.294], [0.007, 4.533, -9.585], [-8.321, 4.368, -9.348], [-6.269, 2.856, -9.352], [-4.195, 4.319, -9.328], [-10.462, 3.029, -9.337], [-2.037, 2.998, -9.34], [-0.001, 5.866, -7.363], [-10.461, 1.476, -7.308], [-4.161, 5.908, -7.314], [-8.36, 5.916, -7.304], [-2.061, 1.471, -7.292], [-6.262, 1.442, -7.254], [-10.436, 2.952, -5.218], [-6.262, 2.952, -5.218], [-2.087, 2.952, -5.218], [0.0, 4.428, -5.218], [-8.349, 4.428, -5.218], [-4.174, 4.428, -5.218], [-8.349, 0.0, -3.131], [-4.174, 0.0, -3.131], [0.0, 0.0, -3.131], [-10.436, 1.476, -3.131], [-6.262, 1.476, -3.131], [-2.087, 1.476, -3.131], [-6.262, 2.952, -1.044], [-2.087, 2.952, -1.044], [-10.436, 2.952, -1.044], [-8.349, 4.428, -1.044], [-4.174, 4.428, -1.044], [0.0, 4.428, -1.044], [-4.174, 0.0, 1.044], [0.0, 0.0, 1.044], [-8.349, 0.0, 1.044], [-6.262, 1.476, 1.044], [-2.087, 1.476, 1.044], [-10.436, 1.476, 1.044], [-2.087, 2.952, 3.131], [-10.436, 2.952, 3.131], [-6.262, 2.952, 3.131], [-4.174, 4.428, 3.131], [0.0, 4.428, 3.131], [-8.349, 4.428, 3.131], [0.0, 0.0, 5.218], [-8.349, 0.0, 5.218], [-4.174, 0.0, 5.218], [-2.087, 1.476, 5.218], [-10.436, 1.476, 5.218], [-6.262, 1.476, 5.218], [-0.004, 4.411, 7.259], [-8.343, 4.41, 7.29], [-4.179, 4.424, 7.303], [-6.272, 2.94, 7.323], [-10.419, 2.937, 7.333], [-2.094, 2.946, 7.337], [-0.032, 0.092, 9.248], [-4.19, 0.095, 9.305], [-10.384, 1.386, 9.394], [-6.317, 1.454, 9.42], [-8.335, 5.766, 9.438], [-2.115, 1.562, 9.523], [-12.398, 4.217, 11.034], [-4.282, 4.597, 11.398], [-8.316, 4.254, 11.505], [-6.121, 2.839, 11.563], [-10.351, 2.705, 11.578], [-2.164, 3.206, 11.618], [-12.207, 5.327, 13.188], [-5.043, 5.299, 13.7], [-8.474, 5.25, 13.854], [-5.364, 2.298, 14.104], [-10.749, 2.305, 14.154], [-2.026, 1.119, 14.406], [-2.023, 3.379, 14.342], [-12.43, 0.892, 15.271], [-12.456, 3.677, 15.274], [-6.718, 0.848, 15.372], [-6.728, 3.714, 15.415], [-3.944, 3.68, 15.604], [-3.934, 0.847, 15.661], [-9.746, 0.857, 15.717], [-9.766, 3.718, 15.745], [-1.785, 2.251, 16.745], [-1.761, 5.234, 16.716], [-8.028, 2.276, 17.13], [-8.051, 5.234, 17.107], [-11.613, 5.238, 17.282], [-5.498, 5.211, 17.305], [-5.476, 2.282, 17.379], [-11.6, 2.285, 17.396], [-3.513, 3.771, 18.427], [-3.523, 0.782, 18.434], [-9.769, 0.792, 18.579], [-9.766, 3.764, 18.586], [-0.868, 3.772, 18.857], [-7.083, 3.764, 19.074], [-0.878, 0.774, 18.863], [-7.079, 0.789, 19.073], [-11.475, 2.28, 20.135], [-5.117, 2.278, 20.155], [-11.478, 5.23, 20.106], [-5.116, 5.223, 20.161], [-2.586, 2.285, 20.512], [-8.834, 2.278, 20.663], [-2.587, 5.221, 20.532], [-8.823, 5.232, 20.677], [-0.674, 3.757, 21.727], [-6.864, 3.749, 21.793], [-0.682, 0.798, 21.726], [-6.857, 0.807, 21.794], [-10.53, 3.753, 22.225], [-4.196, 3.748, 22.256], [-10.537, 0.794, 22.218], [-4.189, 0.807, 22.259], [-8.577, 2.274, 23.338], [-2.276, 2.278, 23.432], [-8.563, 5.23, 23.334], [-2.282, 5.223, 23.444], [-12.275, 2.279, 23.816], [-5.912, 2.283, 23.878], [-12.287, 5.226, 23.817], [-5.921, 5.221, 23.846], [-10.312, 3.764, 24.943], [-3.994, 3.747, 25.104], [-10.32, 0.783, 24.94], [-3.99, 0.803, 25.101]]}}], "notes_on_the_results": {"notes": ["in cells 3 and 4 the two interfaces together are rich in the semiconductor's anions, as the search could choose among a face's endings and add atoms; a real contact with fewer to draw on could have another barrier", "at electron barriers under 0.09 eV the Fermi level is inside r²SCAN's own conduction band, whose electrons may hold the barrier up", "the search could add or remove atoms at the chemical potentials given, as if from a reservoir, and the interface energy includes what that gained; had the two crystals been their only source, with pure elements left over, the same cells would give 1.18 J/m², or less if those elements reacted in turn"]}, "run_times": ["structure search with the learned potential PET-MAD, 8 runs (92 to 228 atoms): 573 to 1,643 s each on 16 vCPUs (AMD EPYC).", "r²SCAN relaxation in our DFT code, 3 runs (92 to 195 atoms): 107 to 644 s each on 16 vCPUs (AMD EPYC, Intel Xeon).", "r²SCAN single point in our DFT code (92 atoms): 306 s on 16 vCPUs (Intel Xeon).", "r²SCAN single point in our DFT code, 2 runs (195 to 228 atoms): 119 to 166 s each on 60 vCPUs (AMD EPYC).", "r²SCAN relaxation in our DFT code (228 atoms): 424 s on 60 vCPUs (AMD EPYC).", "r²SCAN single point in our DFT code (159 atoms): 163 s on 16 vCPUs (AMD EPYC)."]}